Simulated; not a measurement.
{"formula": "BeZnGe2As4", "space_group": "I-4", "property": "self-trapping of a carrier as a small polaron", "of": {"carrier": "hole"}, "method": {"name": "r²SCAN supercell at one k-point, searched from several distortions in PBEsol, with the carrier's self-interaction avoided by taking its energy from an orbital of the distorted, neutral cell and its forces from a run with a twentieth of it", "program": "VASP 6.6.1, with our DFT code for the permittivities", "known_error": "In 34 cases in oxides and halides, of which only three were free holes, it agreed with measurement on whether a carrier traps itself."}, "notes": ["A starting distortion around a single atom was calculated for As, and for no other element.", "Only a few of the crystal's bonds and sites were distorted, so a trap elsewhere isn't ruled out."], "structure": {"cell": {"a": 5.53, "c": 11.049}, "sites": [["Be", "2a", 0, 0, 0], ["Zn", "2c", 0, 0.5, 0.25], ["Ge", "2b", 0, 0, 0.5], ["Ge", "2d", 0, 0.5, 0.75], ["As", "8g", 0.2363, 0.2369, 0.12]], "relaxed_in": "r²SCAN", "starting_structure": "a calculated one from the Open Quantum Materials Database"}, "values": {"trapping_energy_eV": 0.0}, "ground_state": {"method": "r²SCAN", "program": "our DFT code", "energy_above_hull_meV_per_atom": 9, "magnetic_order": "none"}, "notes_on_the_results": {"notes": ["The supercell has 48 atoms, and its images lie 10.3 Å apart. In that cell, at one mean-value k-point, away from Γ, VASP relaxed one starting distortion with PBEsol, in which it never bound the hole, and then that one with r²SCAN. In r²SCAN, at that k-point, the undistorted cell's highest filled orbital is 71% on As, 14% on Ge and 11% on Zn, counting only what lies within spheres about the atoms.", "No self-trapped hole was found. From the likeliest starting structure it spread too far to count as localised in both functionals, even when the forces that it exerts on the atoms were artificially increased. So the trapping energy is given as 0. A large polaron, wider than the cell, isn't ruled out.", "The remaining notes are on the crystal's structure and ground state.", "At its size, the gap in r²SCAN is typically 20 to 40% too narrow, by our tests, and can be under half the real one."]}, "run_times": {"this_property": ["Our DFT code, r²SCAN single point (8 atoms, 4×4×4 k-mesh): 8 s on 4 vCPUs (AMD EPYC).", "Our DFT code, r²SCAN DFPT Γ-point phonons, permittivity and Born charges with their ground state (8 atoms, 128 k-points, 432-point k-mesh for the density and further k-points of its own for the field's response): 2.1 min on 16 vCPUs (AMD EPYC)."]}}